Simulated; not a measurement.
{"formula": "CuGaCrO4", "space_group": "P4_122", "property": "magnetic ground state among collinear orders", "method": {"name": "r²SCAN+U (U = 1 eV on Cr)", "program": "dft", "known_error": "On oxides and halides with a U in our tests, it told rightly whether a magnet has a net moment or is an antiferromagnet in 158 of 184, missed measured ordered moments by 0.3 μB on average, and gave an order to 10 of 11 that really have none. Its competing phases and elements may have used any of our builds. Put on one zero, their energies agreed within 0.13 meV per atom in nine of ten, but about one magnetic run in fifty ended in another state."}, "notes": ["The moments are spins alone, and a site's is that within a sphere whose radius is about 0.4 of its atom's shortest bond.", "A label such as O1 counts that element's sites, in the structure's order.", "r²SCAN binds monovalent Cu in oxides too weakly against divalent Cu and the metal, by about 0.1 eV for each Cu atom in our test against measurement. So it makes Cu₂O unstable against CuO and Cu, though the real one is stable."], "caution": "Some of these results are doubtful; see the notes after them.", "structure": {"cell": {"a": 6.039, "c": 7.821}, "sites": [["Cu", "4c", 0.2522, 0.2522, 0.375], ["Ga", "4a", 0, 0.2491, 0], ["Cr", "4b", 0.5, 0.2509, 0], ["O", "8d", 0.0349, 0.2508, 0.7491], ["O", "8d", 0.2513, 0.4655, 0.0014]], "relaxed_in": "r²SCAN+U (U = 1 eV on Cr)", "starting_structure": "a calculated one from the Open Quantum Materials Database"}, "values": {"magnetic_order": "ferrimagnetic", "kind_of_order_is_decided_in_this_method": true, "net_moment_μB_per_formula_unit": 2.0, "magnetisation_T": 0.33, "site_moments_μB": {"Cu": -0.63, "Cr": 2.39, "O1": -0.05, "O2": -0.07}, "list_of_orders": [{"order": "the ground state's order (spins opposed in none of the Cr–Cr pairs at 2.89 Å, all of the Cr–Cu pairs at 3.29 Å, all at 3.53 Å and none of the Cu–Cu pairs at 3.62 Å)", "energy_meV_per_magnetic_atom": -89}, {"order": "spins opposed in none of the Cr–Cr pairs at 2.89 Å, all of the Cr–Cu pairs at 3.29 Å, none at 3.53 Å and all of the Cu–Cu pairs at 3.62 Å", "energy_meV_per_magnetic_atom": -69}, {"order": "spins opposed in all of the Cr–Cr pairs at 2.89 Å, half of the Cr–Cu pairs at 3.29 Å, half at 3.53 Å and all of the Cu–Cu pairs at 3.62 Å", "energy_meV_per_magnetic_atom": -62}, {"order": "parallel spins", "energy_meV_per_magnetic_atom": 0}]}, "ground_state": {"method": "r²SCAN+U", "program": "dft", "energy_above_hull_meV_per_atom": 44}, "notes_on_the_results": {"notes": ["By their coarse meshes of k-points, the list's energies can be several meV off.", "Spins are parallel out to 2.89 Å, and opposed in all of the Cr–Cu pairs at 3.29 Å and in all at 3.49 Å.", "This is the lowest state found from 40 collinear starts. The list's distances and energies, per Cu or Cr atom, are from rougher runs with fewer k-points, on one structure close to the final one. With the two compared states relaxed and with the full k-points, this state lies 83 meV per Cu or Cr atom below parallel spins. The list leaves out further states, from −60 up. In the list, the state at 0 is a metal.", "The electrons with a U may settle in several states, and this is the lowest that a search found in this cell.", "The crystal has moments on Cu, which has no U, and in our tests on such compounds the gap in r²SCAN+U was typically a third of HSE06's."]}}